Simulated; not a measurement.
{"material": "amorphous SiO₂/largely crystalline HfO₂ with an oxide layer of 75% Mo and 25% P", "family": "dipole layers between amorphous silica and largely crystalline hafnia", "design": {"dopant": "Mo", "codopant": "P", "share": 25}, "added_cations_1e14_per_cm2": {"Mo": 5.44, "P": 1.81}, "method": "Learned potentials made this structure. NEP89 quenched the two films, and PET-MAD relaxed them, and then, with every mass set to 25 u, melted the middle of the stack at 5000 K, held it at 3200 K for 4.5 ps, cooled it to 1400 K in 9 ps and then to 100 K, and relaxed it. r²SCAN at 500 eV (PAW, Γ point, dipole correction) then relaxed it for up to 12 steps, towards 0.12 eV/Å. Atoms tagged 0 stayed where the potentials put them, and those tagged 2 moved as one body. The undoped stacks' and crystalline oxides' values were calculated beforehand in the DFT code, with the same PAW files. A threshold shift is the vacuum step of a blank, which is the same stack with a layer of HfO₂, less this stack's. In trials with P alone, no chain of bonds joined the silica to the hafnia in 3 of 16 cells. The shift of such a cell is that of two separate faces with the oxide between them, and not of a bonded gate stack.", "check_against_measurements": "This method missed its check: for six elements, differences between mean shifts were 0.32 V off, where 0.25 was allowed and predicting no change gives 0.44. That supports a large change's direction, and not its size. The other quantities are unchecked. No measured shift was compared for Mo. No measured shift was compared for P.", "limits": "There is no silicon channel, gate metal or fixed charge, and the layer was put at the interface by hand. The potentials have no explicit long-range electrostatics. PET-MAD's energies favour large dipoles more than r²SCAN's do, so it probably exaggerates differences between layers. The slab's free faces can set its gap. The melt's height is fixed by an assumed volume for each oxide, which the added thickness mostly repeats.", "note": "This is one small glass. Its step scatters from glass to glass by 0.6 to 1.2 V, depending on the layer, so only the mean of many is a prediction. A state's shares are as the DFT code divides it among the atoms, and another division would give other shares.", "zero_of_the_shifts": "The blank only adds HfO₂ to HfO₂, which should shift nothing, yet its vacuum step lies 0.26 ± 0.05 V from that of the stack with no layer, for an unknown cause. So the zero of these shifts is unsure by about that much, and those from the blank were mostly more negative than the measured ones. This layer's mean shift is negative from the blank and positive from the stack with no layer, so the calculation doesn't show which way it moves a threshold.", "left_out_of_the_mean_because": "the gap was under 0.2 eV", "r2SCAN": {"vacuum_step_hafnia_less_silica_eV": -1.016, "slab_gap_eV": 0.051, "highest_filled_state_shares": {"O": 0.35, "Si": 0.01, "Hf": 0.02, "Mo": 0.63, "P": 0.0}, "lowest_empty_state_shares": {"O": 0.36, "Si": 0.02, "Hf": 0.01, "Mo": 0.61, "P": 0.0}, "threshold_shift_V": 0.05, "largest_force_left_eV_per_angstrom": 0.082, "dopants": {"Mo": {"effective_coordination_number": 4.24, "oxygen_bond_angstrom": 1.827, "share_of_its_oxygens_on_Si": 0.27, "share_of_its_oxygens_on_Hf": 0.58}, "P": {"effective_coordination_number": 3.97, "oxygen_bond_angstrom": 1.538, "share_of_its_oxygens_on_Si": 0.25, "share_of_its_oxygens_on_Hf": 0.75}}, "Si_O_Si_bridges": 42, "oxygens_on_one_Si": 12, "O_O_bonds": 1}, "structure_from_the_learned_potentials": {"cell_angstrom": [10.5, 10.5, 31.0], "elements": "O Si Si Si O O O Si O O O O O O O Si O O Si Si O O Si O O Si O O Si O Si O Si O Si O O O Si O O O O O Si Si O O O Si O O O O Si O O Si O O O O O Si O Si O Si Si Si O O O O Hf O O O Hf Hf O Hf O Hf Hf O O Hf O O O O Hf O O O O Hf Hf O O O Hf O O Hf O O O O Hf O Hf Hf O O Hf Hf Hf O O O O O O O O O Hf O O Hf Hf Hf Hf O O O O Hf O O O O O Mo O Mo O O O O P O O O Mo O Mo P O O O Mo O Mo O O O O O O O O O", "tags": "0001010110010101001110110111000101111000000100001001010101111010110001011212121111122222121211121222222211212221121212112122121111212212112221111111111111111111111111111111111", "positions_angstrom": [[7.743, 0.365, 5.773], [9.655, 6.299, 8.392], [7.18, 1.645, 6.648], [8.241, 6.708, 11.112], [1.966, 5.513, 5.975], [2.948, 3.839, 10.066], [10.245, 7.582, 7.607], [2.19, 9.408, 10.551], [1.482, 0.28, 11.098], [6.762, 8.245, 5.579], [7.498, 1.3, 8.226], [7.387, 3.244, 12.604], [8.402, 5.485, 7.741], [8.713, 0.011, 12.647], [0.429, 5.288, 8.313], [6.827, 0.638, 15.845], [3.124, 0.401, 6.999], [3.268, 7.054, 7.737], [1.142, 7.735, 12.67], [3.428, 4.002, 11.601], [6.686, 6.417, 10.881], [9.973, 4.476, 6.022], [5.15, 6.562, 11.302], [5.038, 7.71, 12.464], [5.882, 6.712, 7.566], [0.876, 4.664, 13.35], [8.487, 8.191, 11.675], [7.174, 9.994, 10.33], [1.796, 0.036, 7.869], [5.55, 1.588, 6.449], [4.544, 6.226, 8.324], [1.36, 8.1, 11.096], [3.195, 3.532, 8.416], [9.211, 6.68, 9.852], [8.854, 3.849, 12.086], [0.165, 9.497, 15.774], [10.091, 3.712, 13.087], [1.057, 1.199, 8.764], [6.973, 10.341, 8.775], [4.412, 6.795, 5.439], [4.245, 4.676, 7.942], [9.366, 8.758, 5.587], [4.045, 2.17, 8.525], [2.18, 4.061, 12.626], [7.913, 9.271, 6.168], [8.308, 4.665, 6.344], [7.144, 5.593, 5.54], [2.264, 9.379, 8.915], [4.44, 5.231, 11.904], [2.872, 6.86, 6.16], [5.365, 10.351, 8.417], [4.442, 6.72, 9.867], [7.734, 9.245, 7.816], [3.578, 9.46, 11.404], [6.051, 6.814, 5.954], [0.012, 2.464, 10.832], [7.751, 3.126, 6.318], [8.517, 9.765, 11.234], [2.582, 7.956, 13.399], [0.875, 1.975, 16.5], [0.695, 6.198, 12.888], [1.903, 3.441, 7.404], [8.655, 5.433, 12.013], [0.908, 4.65, 6.881], [4.384, 2.763, 12.246], [3.867, 8.772, 12.84], [0.64, 10.018, 6.898], [0.274, 8.526, 6.407], [4.538, 0.976, 7.567], [0.327, 0.969, 10.194], [1.712, 7.989, 5.769], [9.629, 10.377, 10.186], [1.348, 4.018, 21.875], [2.101, 5.799, 23.74], [7.95, 2.457, 21.415], [10.074, 2.304, 23.533], [4.35, 5.404, 16.492], [2.102, 9.3, 23.742], [0.211, 3.974, 20.088], [2.817, 5.854, 21.623], [9.212, 4.144, 21.499], [8.118, 5.821, 21.715], [3.131, 9.617, 20.222], [3.567, 9.298, 25.14], [6.232, 0.555, 24.038], [7.347, 2.306, 23.741], [4.819, 5.804, 23.556], [6.232, 7.553, 24.038], [1.459, 0.654, 21.918], [4.862, 0.552, 25.513], [0.912, 4.59, 14.994], [7.677, 4.055, 25.557], [8.219, 9.156, 21.713], [1.726, 2.489, 19.745], [4.064, 3.412, 18.603], [7.344, 9.305, 23.743], [2.252, 6.786, 17.416], [3.567, 2.298, 25.14], [8.824, 2.303, 25.121], [10.116, 7.554, 25.487], [7.676, 0.556, 25.556], [10.072, 5.803, 23.533], [3.566, 5.798, 25.138], [4.819, 9.304, 23.557], [6.701, 7.673, 21.901], [1.392, 8.909, 17.289], [2.419, 7.548, 25.556], [7.53, 0.564, 21.869], [2.419, 4.048, 25.556], [4.862, 7.55, 25.513], [0.987, 0.549, 24.021], [4.155, 9.92, 14.023], [2.731, 1.873, 17.879], [0.987, 4.048, 24.018], [1.504, 7.454, 21.932], [2.419, 0.548, 25.561], [5.414, 4.126, 20.013], [8.824, 5.802, 25.12], [8.072, 2.881, 18.122], [1.992, 5.332, 19.706], [10.117, 4.05, 25.489], [9.282, 2.417, 19.742], [10.114, 0.553, 25.488], [4.862, 4.052, 25.514], [4.166, 7.098, 21.09], [4.82, 2.305, 23.557], [5.572, 9.619, 20.062], [1.049, 8.235, 19.311], [1.395, 9.278, 21.115], [7.912, 8.362, 19.71], [2.102, 2.297, 23.742], [5.764, 7.509, 19.988], [0.986, 7.55, 24.018], [8.823, 9.303, 25.121], [2.654, 2.329, 21.554], [7.346, 5.804, 23.741], [6.785, 2.64, 19.72], [6.81, 5.74, 20.164], [7.677, 7.553, 25.555], [6.232, 4.054, 24.039], [10.072, 9.303, 23.533], [9.709, 5.997, 19.683], [9.927, 9.517, 20.561], [6.872, 4.465, 17.756], [9.25, 7.406, 21.739], [6.046, 5.893, 16.892], [5.548, 10.106, 16.037], [9.663, 7.78, 19.403], [6.108, 0.704, 12.267], [6.611, 3.948, 21.926], [1.692, 0.123, 18.037], [10.05, 4.048, 18.001], [4.038, 10.198, 15.594], [8.982, 3.142, 15.945], [6.844, 6.099, 15.422], [9.135, 2.95, 10.718], [2.999, 5.329, 18.06], [3.207, 9.09, 16.22], [9.777, 10.158, 14.294], [4.35, 0.025, 19.979], [2.064, 3.952, 17.294], [3.894, 4.052, 21.345], [9.742, 7.943, 17.673], [5.955, 2.175, 12.995], [4.292, 1.168, 21.027], [0.146, 3.519, 16.322], [3.513, 1.08, 15.939], [0.123, 1.081, 14.115], [7.251, 1.358, 17.2], [4.559, 5.825, 19.012], [8.093, 10.392, 15.197], [0.064, 8.743, 13.315], [6.184, 1.792, 14.773], [4.249, 0.686, 18.604], [6.148, 7.412, 17.832]]}, "structure_after_r2SCAN": {"cell_angstrom": [10.5, 10.5, 31.0], "elements": "O Si Si Si O O O Si O O O O O O O Si O O Si Si O O Si O O Si O O Si O Si O Si O Si O O O Si O O O O O Si Si O O O Si O O O O Si O O Si O O O O O Si O Si O Si Si Si O O O O Hf O O O Hf Hf O Hf O Hf Hf O O Hf O O O O Hf O O O O Hf Hf O O O Hf O O Hf O O O O Hf O Hf Hf O O Hf Hf Hf O O O O O O O O O Hf O O Hf Hf Hf Hf O O O O Hf O O O O O Mo O Mo O O O O P O O O Mo O Mo P O O O Mo O Mo O O O O O O O O O", "tags": "0001010110010101001110110111000101111000000100001001010101111010110001011212121111122222121211121222222211212221121212112122121111212212112221111111111111111111111111111111111", "positions_angstrom": [[7.743, 0.365, 5.773], [9.655, 6.299, 8.392], [7.18, 1.645, 6.648], [8.253, 6.651, 11.108], [1.966, 5.513, 5.975], [2.941, 3.825, 10.035], [10.245, 7.582, 7.607], [2.217, 9.382, 10.547], [1.484, 0.24, 11.09], [6.762, 8.245, 5.579], [7.498, 1.3, 8.226], [7.394, 3.259, 12.655], [8.402, 5.485, 7.741], [8.862, -0.034, 12.591], [0.429, 5.288, 8.313], [7.069, 0.562, 15.744], [3.124, 0.401, 6.999], [3.268, 7.054, 7.737], [1.22, 7.62, 12.592], [3.487, 3.881, 11.568], [6.719, 6.278, 10.822], [9.973, 4.476, 6.022], [5.193, 6.452, 11.271], [5.108, 7.624, 12.397], [5.882, 6.712, 7.566], [0.953, 4.558, 13.284], [8.408, 8.153, 11.648], [7.198, 10.007, 10.318], [1.796, 0.036, 7.869], [5.55, 1.588, 6.449], [4.544, 6.226, 8.324], [1.426, 8.038, 11.029], [3.195, 3.532, 8.416], [9.23, 6.686, 9.847], [8.842, 3.797, 12.133], [0.487, 9.427, 15.613], [10.145, 3.636, 13.038], [1.057, 1.199, 8.764], [6.973, 10.341, 8.775], [4.412, 6.795, 5.439], [4.245, 4.676, 7.942], [9.366, 8.758, 5.587], [4.045, 2.17, 8.525], [2.239, 3.894, 12.579], [7.913, 9.271, 6.168], [8.308, 4.665, 6.344], [7.144, 5.593, 5.54], [2.264, 9.379, 8.915], [4.468, 5.141, 11.866], [2.872, 6.86, 6.16], [5.365, 10.351, 8.417], [4.462, 6.696, 9.859], [7.734, 9.245, 7.816], [3.622, 9.421, 11.365], [6.051, 6.814, 5.954], [-0.036, 2.446, 10.718], [7.751, 3.126, 6.318], [8.543, 9.723, 11.214], [2.649, 7.891, 13.327], [1.181, 1.706, 16.381], [0.819, 6.075, 12.742], [1.903, 3.441, 7.404], [8.726, 5.396, 11.993], [0.908, 4.65, 6.881], [4.459, 2.635, 12.06], [3.947, 8.687, 12.773], [0.64, 10.018, 6.898], [0.274, 8.526, 6.407], [4.538, 0.976, 7.567], [0.318, 0.921, 10.186], [1.712, 7.989, 5.769], [9.653, 10.294, 10.124], [1.663, 3.853, 21.692], [2.441, 5.662, 23.522], [8.25, 2.331, 21.168], [10.414, 2.166, 23.316], [4.657, 5.257, 16.223], [2.442, 9.162, 23.525], [0.531, 3.812, 19.864], [3.052, 5.691, 21.327], [9.531, 4.001, 21.285], [8.448, 5.692, 21.464], [3.452, 9.422, 20.076], [3.907, 9.161, 24.923], [6.572, 0.418, 23.821], [7.687, 2.169, 23.523], [5.159, 5.667, 23.339], [6.572, 7.416, 23.821], [1.769, 0.515, 21.709], [5.202, 0.415, 25.295], [1.066, 4.546, 14.897], [8.017, 3.918, 25.34], [8.421, 9.027, 21.422], [2.038, 2.323, 19.565], [4.347, 3.252, 18.397], [7.684, 9.168, 23.526], [2.51, 6.646, 17.209], [3.907, 2.16, 24.923], [9.164, 2.166, 24.904], [10.456, 7.416, 25.27], [8.016, 0.419, 25.338], [10.412, 5.665, 23.316], [3.906, 5.661, 24.921], [5.159, 9.166, 23.34], [6.96, 7.52, 21.674], [1.669, 8.756, 17.136], [2.759, 7.41, 25.339], [7.813, 0.445, 21.685], [2.759, 3.911, 25.339], [5.202, 7.412, 25.296], [1.327, 0.411, 23.804], [4.317, 9.784, 13.945], [2.992, 1.722, 17.707], [1.327, 3.911, 23.801], [1.802, 7.335, 21.72], [2.759, 0.411, 25.344], [5.709, 3.988, 19.762], [9.164, 5.665, 24.903], [8.427, 2.751, 17.887], [2.23, 5.157, 19.509], [10.457, 3.913, 25.272], [9.589, 2.223, 19.558], [10.454, 0.416, 25.271], [5.202, 3.915, 25.297], [4.436, 6.904, 20.826], [5.16, 2.168, 23.34], [5.888, 9.459, 19.882], [1.337, 8.053, 19.141], [1.666, 9.15, 20.897], [8.188, 8.211, 19.476], [2.442, 2.16, 23.525], [6.03, 7.327, 19.732], [1.326, 7.412, 23.801], [9.163, 9.166, 24.903], [2.983, 2.192, 21.354], [7.686, 5.666, 23.524], [7.09, 2.532, 19.524], [7.129, 5.615, 19.933], [8.017, 7.416, 25.338], [6.572, 3.917, 23.822], [10.412, 9.166, 23.316], [9.938, 5.9, 19.565], [10.184, 9.375, 20.318], [7.16, 4.323, 17.553], [9.496, 7.335, 21.63], [6.339, 5.746, 16.683], [5.832, 9.951, 15.88], [9.943, 7.659, 19.176], [6.194, 0.5, 12.359], [6.942, 3.848, 21.723], [1.975, -0.073, 17.954], [10.34, 3.938, 17.891], [4.317, 10.046, 15.509], [9.294, 2.9, 15.94], [7.146, 5.999, 15.224], [9.054, 2.82, 10.787], [3.312, 5.199, 17.772], [3.526, 8.927, 16.162], [9.99, 10.078, 14.215], [4.65, -0.15, 19.797], [2.338, 3.751, 17.041], [4.199, 3.903, 21.124], [10.05, 7.817, 17.452], [6.002, 2.041, 12.94], [4.595, 0.995, 20.844], [0.55, 3.311, 16.239], [3.786, 0.929, 15.824], [0.343, 0.987, 13.958], [7.482, 1.193, 17.143], [4.928, 5.666, 18.744], [8.362, 10.289, 15.144], [0.093, 8.578, 13.217], [6.447, 1.718, 14.742], [4.521, 0.506, 18.431], [6.459, 7.284, 17.597]]}, "run_times": ["melt and quench of 2 cells with the learned potential PET-MAD, 64 runs (175 atoms): 2,249 to 5,786 s each on 4 vCPUs (AMD EPYC, Intel Xeon).", "r²SCAN relaxation, 127 runs (175 atoms): 171 to 1,363 s each on 16 vCPUs (AMD EPYC, Intel Xeon).", "HSE06 single point, 3 runs (175 atoms): 626 to 751 s each on 16 vCPUs (AMD EPYC).", "r²SCAN relaxation (175 atoms): 1,046 s on 16 vCPUs (Intel Xeon)."]}